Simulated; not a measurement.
{"formula": "Cd3BeSe4", "space_group": "P-43m", "property": "electric field gradients and quadrupole couplings", "method": {"name": "r²SCAN+rVV10", "program": "dft", "known_error": "In our tests on 74 crystals, 83 quadrupole couplings of various elements lay typically 10% from the measured ones, and within 25% four times in five, though small ones can be far off."}, "notes": ["The gradients are for atoms at rest. Vzz is the tensor's principal value of largest size.", "The remaining notes are on the crystal's structure and ground state.", "The gap in r²SCAN+rVV10 is typically 20 to 30% too narrow, by our tests."], "structure": {"cell": {"a": 5.855}, "sites": [["Cd", "3c", 0, 0.5, 0.5], ["Be", "1a", 0, 0, 0], ["Se", "4e", 0.2238, 0.2238, 0.2238]], "relaxed_in": "r²SCAN+rVV10", "starting_structure": "a calculated one from the Alexandria database"}, "values": {"sites": {"Cd": {"Vzz_1e21_V_per_m2": 6.8, "asymmetry": 0.0, "Vzz_axis": "along ⟨100⟩"}, "Be": {"Vzz_1e21_V_per_m2": 0.0}, "Se": {"Vzz_1e21_V_per_m2": 3.78, "asymmetry": 0.0}}}, "ground_state": {"method": "r²SCAN+rVV10", "program": "dft", "energy_above_hull_meV_per_atom": 37, "magnetic_order": "none"}, "notes_on_the_results": {"notes": ["Among the atoms of Cd, Vzz lies along 3 different directions."]}, "run_times": {"this_property": ["r²SCAN+rVV10 single point with electric field gradients (8 atoms, 256 k-points): 10 s on 4 vCPUs (AMD EPYC)."]}}